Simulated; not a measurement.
{"material": "amorphous Al₀.₇Ta₀.₃O₁.₅₄N₀.₁₇ on Si", "family": "amorphous insulators on silicon, germanium and other cubic channels", "design": {"channel": "Si", "host": "Al", "guest": "Ta", "share": 0.3, "nitrogen": 0.1}, "what": "one cell of amorphous Al₀.₇Ta₀.₃O₁.₅₄N₀.₁₇", "formula": "Al30Ta13N7O67", "method": "Quenched from the melt with the learned potential PET-MAD, which also gave the vibrations, and relaxed with its cell in r²SCAN (our DFT code). The gap with vibrations is from one snapshot, so its difference from the gap at rest is noisy. A gap is at Γ. It passes over one filled level for every 20 anions, and up to as many empty ones that are spread over fewer than ten atoms. The number of empty levels that are passed over is 0 in r²SCAN, 2 in HSE06, and in dielectric-dependent PBE0 2 at rest and 2 in the snapshot. So those four gaps may not all end on the same level. With no empty level passed over in each, and the same filled ones, the gaps would be 3.86, 4.81, 6.11 and 5.93 eV. Our DFT code is version 0.2.0, and VASP is version 6.6.1, in our patched build r10. PET-MAD gives forces in two ways, as the gradient of its energy and by a quicker direct prediction, which needn't agree with it. This cell was quenched with the gradient, and the glasses in the method's own check against measurements with the direct forces. The optical permittivity is from r²SCAN in VASP.", "check_against_measurements": {"summary": "This method failed its check, against internal photoemission from one group on 12 channels and photoemission from seven groups on silicon. Between channels, a change in the insulator's conduction edge over the channel's valence edge was 0.68 eV off (root mean square), where 0.5 was allowed and predicting no change gives 0.70. A change of insulator was 0.69 eV off for electrons, against 0.64, and 0.87 for holes, against 0.92. Without silica, both were about twice as far off as predicting no change. Against internal photoemission, the conduction edges of insulators other than silica lay 0.5 eV too low on silicon, on average, and 0.5 eV too high on germanium. Barriers for holes were 0.7 eV too high on average, and Al₂O₃'s and HfO₂'s on silicon 0.9 to 2.3 eV too high. Nine of the alloy channels weren't compared, SiGe among them. The channel's gap, which the barrier for electrons subtracts, is unchecked, as are the density, the permittivity and the bonds.", "properties": {}}, "caveats": ["By our own rule, a cell is partly crystallised if its cations' strongest Bragg peak is over half a perfect crystal's. Glassy ones have 0.15 to 0.4 of it, and some lie between.", "The hybrid's gaps of these glasses can miss those of real films by about 2 eV either way. Silica's is 9.9 eV against a measured 8.9 (Afanas'ev and Stesmans, 2000)."], "quench_ps": 13.8, "partly_crystallised": false, "density_g_cm3": 4.791, "optical_permittivity_zz": 3.205, "gap_ev": {"r2scan": 3.863, "hse06": 5.058, "dielectric_dependent_pbe0": 6.372, "dielectric_dependent_pbe0_with_vibrations": 6.189}, "cations": {"Al": {"anions_around": 4.367, "median_bond_angstrom": 1.8}, "Ta": {"anions_around": 5.077, "median_bond_angstrom": 1.935}}, "largest_force_left_ev_angstrom": 0.048, "structure_from_learned_potential": {"lattice_angstrom": [[11.439, 0.0, 0.0], [0.0, 11.439, 0.0], [0.0, 0.0, 11.439]], "sites_fractional": [["O", 0.1205, 0.1286, 0.7166], ["O", 0.0679, 0.6929, 0.7724], ["O", 0.6159, 0.6268, 0.1524], ["O", 0.538, 0.0713, 0.0145], ["Al", 0.0869, 0.9514, 0.0874], ["Al", 0.4622, 0.5963, 0.8271], ["Al", 0.7662, 0.6787, 0.8096], ["Al", 0.6017, 0.277, 0.2945], ["O", 0.8575, 0.7935, 0.8601], ["O", 0.7739, 0.6827, 0.6525], ["O", 0.3489, 0.7039, 0.8198], ["Al", 0.5784, 0.1749, 0.539], ["O", 0.3482, 0.9504, 0.9722], ["O", 0.6797, 0.3988, 0.7601], ["Al", 0.0595, 0.0028, 0.3585], ["Ta", 0.0019, 0.206, 0.7951], ["Al", 0.6118, 0.6967, 0.6336], ["O", 0.3761, 0.6847, 0.0895], ["O", 0.523, 0.8536, 0.2032], ["Al", 0.1936, 0.3954, 0.8328], ["O", 0.4713, 0.7436, 0.5725], ["Al", 0.8736, 0.9418, 0.9207], ["O", 0.0093, 0.6323, 0.0065], ["Al", 0.419, 0.449, 0.3608], ["O", 0.2208, 0.7225, 0.56], ["O", 0.3845, 0.04, 0.2302], ["Al", 0.0405, 0.4409, 0.4565], ["O", 0.5748, 0.4134, 0.3684], ["O", 0.2089, 0.8676, 0.1412], ["O", 0.4826, 0.2193, 0.8645], ["O", 0.5505, 0.9303, 0.4272], ["O", 0.7512, 0.2932, 0.2533], ["O", 0.0541, 0.3855, 0.7619], ["Al", 0.0327, 0.5359, 0.724], ["O", 0.2373, 0.4927, 0.9432], ["O", 0.0201, 0.5141, 0.3244], ["O", 0.5347, 0.644, 0.3715], ["O", 0.5253, 0.2726, 0.1587], ["O", 0.7779, 0.8453, 0.3215], ["Al", 0.1012, 0.804, 0.5], ["Ta", 0.8235, 0.3022, 0.1091], ["Al", 0.9994, 0.7411, 0.9044], ["O", 0.1227, 0.8497, 0.3548], ["Ta", 0.7885, 0.4362, 0.8725], ["N", 0.7304, 0.1848, 0.0222], ["O", 0.109, 0.9493, 0.5549], ["O", 0.3616, 0.5256, 0.4863], ["O", 0.7857, 0.6083, 0.4169], ["Al", 0.3639, 0.684, 0.4792], ["O", 0.7183, 0.2304, 0.5091], ["Ta", 0.0038, 0.5749, 0.1638], ["Al", 0.6203, 0.5447, 0.0267], ["Ta", 0.2437, 0.2402, 0.4464], ["O", 0.4836, 0.5251, 0.9605], ["N", 0.1732, 0.6176, 0.1767], ["O", 0.9797, 0.5294, 0.5752], ["O", 0.4032, 0.5144, 0.2246], ["O", 0.312, 0.1643, 0.5756], ["Al", 0.6878, 0.0312, 0.0322], ["Al", 0.293, 0.455, 0.6184], ["N", 0.6865, 0.3969, 0.0179], ["Ta", 0.5798, 0.2548, 0.0071], ["O", 0.2215, 0.3651, 0.1381], ["Al", 0.2174, 0.7044, 0.7226], ["O", 0.8186, 0.9515, 0.0704], ["O", 0.9484, 0.3176, 0.4402], ["O", 0.2327, 0.8737, 0.7596], ["O", 0.4923, 0.9279, 0.817], ["Ta", 0.8262, 0.9802, 0.2511], ["O", 0.8894, 0.3126, 0.9023], ["N", 0.182, 0.0868, 0.0869], ["O", 0.6377, 0.8539, 0.646], ["Al", 0.3051, 0.9876, 0.1139], ["Al", 0.629, 0.9619, 0.7527], ["O", 0.2945, 0.3384, 0.7326], ["O", 0.1464, 0.1294, 0.372], ["Al", 0.8699, 0.6322, 0.5503], ["O", 0.3612, 0.3075, 0.3581], ["O", 0.9423, 0.0792, 0.875], ["N", 0.1787, 0.3764, 0.511], ["O", 0.1354, 0.2675, 0.918], ["O", 0.9073, 0.1902, 0.6567], ["Al", 0.6417, 0.5461, 0.4177], ["Al", 0.3597, 0.8542, 0.8524], ["Ta", 0.2902, 0.5338, 0.0952], ["Al", 0.8649, 0.7254, 0.3497], ["Al", 0.439, 0.059, 0.8949], ["Al", 0.565, 0.4295, 0.6603], ["O", 0.9742, 0.227, 0.131], ["O", 0.9556, 0.744, 0.4794], ["O", 0.0236, 0.8832, 0.9667], ["Ta", 0.4837, 0.6961, 0.2182], ["Al", 0.2068, 0.7621, 0.2512], ["O", 0.9995, 0.9768, 0.2108], ["O", 0.9048, 0.4502, 0.1094], ["Al", 0.507, 0.9037, 0.5697], ["O", 0.3353, 0.7347, 0.3333], ["N", 0.6789, 0.0495, 0.2146], ["O", 0.4373, 0.502, 0.7074], ["O", 0.8865, 0.5503, 0.7939], ["O", 0.5067, 0.2888, 0.6207], ["Al", 0.3948, 0.2239, 0.7211], ["Ta", 0.2339, 0.0098, 0.655], ["O", 0.337, 0.089, 0.7787], ["O", 0.7205, 0.9835, 0.874], ["O", 0.5703, 0.0583, 0.6383], ["Ta", 0.873, 0.19, 0.4954], ["O", 0.9273, 0.7069, 0.2156], ["O", 0.5459, 0.161, 0.3859], ["Ta", 0.1315, 0.2409, 0.0807], ["Ta", 0.5337, 0.0044, 0.2878], ["O", 0.7369, 0.5937, 0.9376], ["O", 0.1995, 0.5434, 0.7063], ["O", 0.3588, 0.9461, 0.5743], ["O", 0.6203, 0.5412, 0.5689], ["O", 0.5977, 0.6669, 0.7858], ["N", 0.9023, 0.0544, 0.3958]]}, "structure_after_r2scan": {"lattice_angstrom": [[11.602, -0.186, -0.223], [-0.186, 11.482, -0.286], [-0.223, -0.286, 11.284]], "sites_fractional": [["O", 0.1227, 0.1235, 0.7133], ["O", 0.07, 0.6936, 0.7729], ["O", 0.6156, 0.625, 0.156], ["O", 0.5519, 0.0791, 0.0051], ["Al", 0.0861, 0.9496, 0.0982], ["Al", 0.4637, 0.6057, 0.827], ["Al", 0.7586, 0.6794, 0.8136], ["Al", 0.6002, 0.281, 0.2992], ["O", 0.8583, 0.7923, 0.8599], ["O", 0.7722, 0.6795, 0.6563], ["O", 0.3498, 0.7089, 0.8196], ["Al", 0.5797, 0.1773, 0.5427], ["O", 0.3519, 0.9614, 0.9673], ["O", 0.6816, 0.4137, 0.7641], ["Al", 0.0576, 0.9929, 0.3741], ["Ta", 0.0021, 0.1979, 0.792], ["Al", 0.6079, 0.7027, 0.6327], ["O", 0.3719, 0.676, 0.0933], ["O", 0.5218, 0.8494, 0.1995], ["Al", 0.1932, 0.3825, 0.8368], ["O", 0.4638, 0.7479, 0.5774], ["Al", 0.8767, 0.9417, 0.9198], ["O", 0.0143, 0.6443, 0.0105], ["Al", 0.4113, 0.4441, 0.3638], ["O", 0.2151, 0.7212, 0.5573], ["O", 0.396, 0.0452, 0.2209], ["Al", 0.0385, 0.4373, 0.4514], ["O", 0.5651, 0.4153, 0.372], ["O", 0.2128, 0.8709, 0.1416], ["O", 0.4843, 0.2273, 0.8657], ["O", 0.547, 0.9351, 0.4268], ["O", 0.7489, 0.3073, 0.2676], ["O", 0.0593, 0.3799, 0.7582], ["Al", 0.0381, 0.5297, 0.7244], ["O", 0.2345, 0.4864, 0.9485], ["O", 0.0134, 0.4971, 0.3121], ["O", 0.5469, 0.6545, 0.3774], ["O", 0.528, 0.2763, 0.1567], ["O", 0.7749, 0.8359, 0.319], ["Al", 0.0981, 0.7967, 0.4942], ["Ta", 0.8237, 0.3094, 0.1246], ["Al", 0.999, 0.743, 0.9025], ["O", 0.1208, 0.8363, 0.35], ["Ta", 0.8017, 0.4371, 0.8772], ["N", 0.7396, 0.1905, 0.033], ["O", 0.1052, 0.9495, 0.5392], ["O", 0.3553, 0.5292, 0.4843], ["O", 0.7832, 0.5997, 0.4204], ["Al", 0.3531, 0.6859, 0.4821], ["O", 0.7174, 0.2347, 0.5174], ["Ta", 0.0021, 0.5727, 0.1585], ["Al", 0.6284, 0.5456, 0.0241], ["Ta", 0.2399, 0.2383, 0.4453], ["O", 0.4958, 0.5289, 0.9503], ["N", 0.1695, 0.6161, 0.186], ["O", 0.9797, 0.528, 0.5728], ["O", 0.4015, 0.5143, 0.2311], ["O", 0.3089, 0.1663, 0.5755], ["Al", 0.697, 0.036, 0.0341], ["Al", 0.2929, 0.4583, 0.621], ["N", 0.6947, 0.3989, 0.023], ["Ta", 0.5876, 0.2593, 0.0083], ["O", 0.2159, 0.3636, 0.146], ["Al", 0.2147, 0.7047, 0.7217], ["O", 0.8243, 0.9553, 0.069], ["O", 0.9479, 0.3118, 0.4399], ["O", 0.2345, 0.8756, 0.7525], ["O", 0.4921, 0.9341, 0.8087], ["Ta", 0.8268, 0.9688, 0.2512], ["O", 0.8824, 0.3007, 0.8703], ["N", 0.1771, 0.0876, 0.0929], ["O", 0.6385, 0.8583, 0.6396], ["Al", 0.3023, 0.9936, 0.1088], ["Al", 0.6309, 0.9669, 0.7512], ["O", 0.296, 0.3415, 0.7357], ["O", 0.1418, 0.123, 0.3698], ["Al", 0.8708, 0.6301, 0.5569], ["O", 0.3569, 0.3014, 0.3588], ["O", 0.947, 0.0742, 0.8723], ["N", 0.1771, 0.3759, 0.5071], ["O", 0.1307, 0.2621, 0.9214], ["O", 0.9105, 0.1736, 0.6482], ["Al", 0.638, 0.5472, 0.4217], ["Al", 0.363, 0.8601, 0.8461], ["Ta", 0.2825, 0.5329, 0.1052], ["Al", 0.8545, 0.7168, 0.3516], ["Al", 0.4437, 0.0658, 0.8907], ["Al", 0.5637, 0.4357, 0.6644], ["O", 0.9704, 0.2321, 0.1407], ["O", 0.952, 0.7402, 0.4823], ["O", 0.0248, 0.887, 0.9673], ["Ta", 0.4883, 0.6925, 0.224], ["Al", 0.2141, 0.7652, 0.25], ["O", 0.9988, 0.9638, 0.2201], ["O", 0.9137, 0.4459, 0.0704], ["Al", 0.5022, 0.906, 0.5674], ["O", 0.341, 0.7381, 0.3361], ["N", 0.6839, 0.043, 0.2143], ["O", 0.4358, 0.506, 0.7044], ["O", 0.8979, 0.5444, 0.798], ["O", 0.506, 0.2911, 0.6231], ["Al", 0.3934, 0.2292, 0.7188], ["Ta", 0.2348, 0.01, 0.6514], ["O", 0.3384, 0.0942, 0.7764], ["O", 0.7259, 0.9849, 0.8743], ["O", 0.5709, 0.0626, 0.6405], ["Ta", 0.8662, 0.189, 0.491], ["O", 0.9133, 0.6891, 0.2177], ["O", 0.5489, 0.1634, 0.3841], ["Ta", 0.1233, 0.2378, 0.0867], ["Ta", 0.5382, 0.0028, 0.2847], ["O", 0.7437, 0.5967, 0.9408], ["O", 0.1991, 0.5467, 0.703], ["O", 0.3555, 0.9484, 0.5678], ["O", 0.6106, 0.5459, 0.5721], ["O", 0.5973, 0.6793, 0.788], ["N", 0.8996, 0.0486, 0.3979]]}, "run_times": ["r²SCAN and HSE06 on the channel's crystal in our DFT code (8 atoms): 26 s on 16 vCPUs (Intel Xeon).", "melt and quench of the insulator on the channel with PET-MAD, 10 runs (231 atoms): 441 to 1,601 s each on 16 vCPUs (AMD EPYC, Intel Xeon).", "r²SCAN relaxation of the stack in our DFT code, 10 runs (231 atoms): 153 to 360 s each on 16 vCPUs (AMD EPYC, Intel Xeon).", "melt, quench and vibrations of the glass with PET-MAD, on its energy's gradient, 6 runs (117 atoms): 4,032 to 4,172 s each on 4 vCPUs (AMD EPYC).", "r²SCAN relaxation of the glass in our DFT code, 6 runs (117 atoms): 102 to 242 s each on 16 vCPUs (AMD EPYC, Intel Xeon).", "levels of the glass in our DFT code, once with HSE06 and twice with dielectric-dependent PBE0, 6 runs (117 atoms): 168 to 383 s each on 16 vCPUs (AMD EPYC, Intel Xeon)."]}